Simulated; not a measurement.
{"formula": "CuAl0.125Ga0.875S2", "space_group": "I-42d", "property": "random alloy", "of": {"alloy": "CuAl1-xGaxS2", "x": 0.875}, "method": {"name": "r²SCAN on a special quasirandom cell of 128 atoms, at 0 K and without the entropy of mixing; the gap is HSE06's without spin–orbit coupling, self-consistent on one k-point, plus what a dense mesh adds in the end members, and with degenerate band edges averaged", "program": "The DFT code, and icet 4.0 for the arrangement", "known_error": "In our tests on 14 alloys of tetrahedral semiconductors, the gap (with spin–orbit coupling, where that was calculated) was on average 0.2 eV narrower than the measured one (mostly at low temperature); and six alloys' interaction parameters lay on average 0.03 eV from those fitted to phase diagrams, usually above."}, "notes": ["In our tests two codes' mixing energies differed by up to 1.3 meV per atom, which here would be 0.05 eV in the interaction parameter.", "The cell holds only 4 Al atoms, so it is a rough stand-in for a random alloy, above all for the bowing.", "The distances are means over each shared site's 4 nearest atoms.", "The formation energy is relative to fcc Cu, fcc Al, α-Ga and orthorhombic S₈."], "values": {"band_gap_eV": 2.25, "band_gap_with_spin_orbit_eV": 2.24, "gap_type": "direct", "valence_top_at": "Γ", "conduction_bottom_at": "Γ", "bowing_at_this_x_eV": 0.27, "end_members_gaps_in_this_structure_eV": {"CuAlS2": 3.16, "CuGaS2": 2.15}, "mixing_energy_meV_per_atom": 0.3, "interaction_parameter_eV_per_shared_site": 0.012, "formation_energy_eV_per_atom": -0.744, "density_g_per_cm3": 4.3, "volume_Å3_per_atom": 18.56, "volume_above_vegards_law_percent": 0.0, "mean_nearest_neighbour_distances_Å": {"Al–S": 2.27, "Ga–S": 2.29}}, "structure": {"cell": {"a": 5.316, "c": 10.507}, "sites": [["Cu", "4a", 0, 0, 0], [{"Al": 0.125, "Ga": 0.875}, "4b", 0, 0, 0.5], ["S", "8d", 0.2509, 0.25, 0.125]], "relaxed_in": "r²SCAN", "starting_structure": "one between the relaxed CuAlS2 and CuGaS2, both begun in the structure of CuAlS2, which is a measured one from the Crystallography Open Database"}, "ground_state": {"method": "r²SCAN", "program": "dft", "energy_above_hull_meV_per_atom": 0}, "notes_on_the_results": {"notes": ["The structure is the supercell's average, in CuAlS2's symmetry, and the atoms lie up to 0.04 Å from its sites. A learned potential took the relaxation's first steps, and DFT finished it."]}, "run_times": {"this_property": ["r²SCAN single point, 6 runs (8 atoms): from 7 s to 13 s (both of those: 128 k-points) on 4 vCPUs (AMD EPYC), summing to 59 s.", "r²SCAN relaxation, 2 runs (8 atoms, 75 k-points, 4 steps): 9 to 10 s each on 4 vCPUs (AMD EPYC).", "r²SCAN relaxation (128 atoms, 2×2×2 k-mesh, 3 steps): 1.8 min on 16 vCPUs (AMD EPYC).", "r²SCAN single point with band energies, 6 runs (8 atoms): from 6 s (75 k-points, bands at 11 k-points) to 14 s (75 k-points, bands at 61 k-points) on 4 vCPUs (AMD EPYC), summing to 53 s.", "r²SCAN single point with band energies (128 atoms, 1 k-point, bands at 1 k-point): 33 s on 16 vCPUs (AMD EPYC).", "The learned potential PET-MAD, first guess at the structure, which DFT may not use (8 atoms): 11 s on 4 vCPUs (Intel Xeon).", "The learned potential PET-MAD, relaxations of the shaken end members, with the choice of their supercell (128 atoms): 52 s on 4 vCPUs (Intel Xeon).", "HSE06 single point with band energies, 4 runs (8 atoms, bands at 2 k-points): from 13 s (75 k-points) to 32 s (5×5×5 k-mesh) on 16 vCPUs (AMD EPYC), summing to 90 s.", "icet and the learned potential PET-MAD, search for a special quasirandom structure, and its relaxation to start DFT from (128 atoms): 36 s on 4 vCPUs (Intel Xeon).", "r²SCAN+SOC single point with band energies, 2 runs (8 atoms, 16 k-points, bands at 2 k-points): 15 to 19 s each on 4 vCPUs (AMD EPYC).", "HSE06 single point with unfolded bands (128 atoms, 1 k-point, bands at 1 k-point): 27 min on 32 vCPUs (AMD EPYC).", "Together these used 16 vCPU-hours.", "Its runs, timed or not, include those on its pure end members."]}}